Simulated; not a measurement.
{"formula": "Co2TaS3", "space_group": "P2_1/m", "property": "band gap", "method": {"name": "HSE06, without phonons or spin–orbit coupling", "program": "dft", "known_error": "In our tests on 44 magnetic insulators of 3d metals, HSE06 missed the measured gap, mostly an edge of absorption, by 0.7 eV on average, and was usually too wide."}, "notes": ["Whether the gap is direct is judged in the zone of the magnetic cell, which is twice as large as the crystal's primitive cell and folds its bands.", "HSE06 can open a false gap in a magnetic chalcogenide, pnictide or intermetallic compound of V, Cr, Fe, Co or Ni that is really a metal, or make a real gap far too wide: in one of our tests three times the measured one.", "HSE06 with spin–orbit coupling isn't set up here for magnets.", "Spin–orbit coupling, which is left out, may change this gap.", "The remaining notes are on the crystal's structure and ground state.", "r²SCAN+rVV10 can give a metal moments that are too large, or that the real one lacks, and can choose the wrong order.", "r²SCAN puts the magnetic metals Cr, Fe and Co too low in energy beside many of their compounds, so this crystal's energy above the hull may be too high."], "caution": "Some of these results are doubtful; see the notes after them.", "values": {"band_gap_eV": 0.31, "gap_type": "indirect, but nearly direct", "least_direct_gap_eV": 0.33, "band_gap_with_spin_orbit_eV": null}, "structure": {"cell": {"a": 6.594, "b": 3.498, "c": 9.228, "beta": 99.5}, "sites": [["Co", "2e", 0.0579, 0.25, 0.4258], ["Co", "2e", 0.6249, 0.25, 0.0797], ["Ta", "2e", 0.2076, 0.25, 0.7026], ["S", "2e", 0.5509, 0.25, 0.8289], ["S", "2e", 0.7327, 0.25, 0.4895], ["S", "2e", 0.9668, 0.25, 0.1727]], "relaxed_in": "r²SCAN+rVV10", "starting_structure": "a guess, made by putting other elements into a known structure and scaling its cell"}, "ground_state": {"method": "r²SCAN+rVV10", "program": "dft", "energy_above_hull_meV_per_atom": 173, "band_gap_eV": 0.0, "band_gap_with_spin_orbit_eV": 0.0, "magnetic_order": "antiferromagnetic"}, "notes_on_the_results": {"notes": ["HSE06's state is the lower of two that were found with the d or f orbitals filled differently, by 2 meV per atom.", "The remaining notes are on the crystal's structure and ground state.", "The ground state's bands, in r²SCAN+rVV10, touch or overlap only slightly, and that functional can close a real gap."]}, "run_times": {"this_property": ["HSE06 single point with band energies, 5 runs (24 atoms, 36 k-points, spin-polarised): from 85 s (bands at 8 k-points) to 2.5 min (bands at 15 k-points) on 32 vCPUs (AMD EPYC), summing to 10 min.", "PBEsol+U single point, 4 runs (24 atoms, 10 k-points, spin-polarised): 13 to 27 s each on 4 vCPUs (AMD EPYC), summing to 80 s.", "PBEsol+U search for the lowest filling of the orbitals (24 atoms, 10 k-points, spin-polarised, light settings): 5.9 min on 4 vCPUs (AMD EPYC).", "PBEsol+U single point (24 atoms, 10 k-points, spin-polarised): 27 s on 4 vCPUs (AMD EPYC).", "Together these used 6.1 vCPU-hours."]}}